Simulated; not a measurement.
{"material": "amorphous Hf₀.₈Zr₀.₂O₁.₇₁N₀.₁₉ on GaN", "family": "amorphous insulators on GaN and silicon carbide", "design": {"channel": "GaN", "host": "Hf", "guest": "Zr", "share": 0.2, "nitrogen": 0.1}, "what": "one periodic stack of amorphous Hf₀.₈Zr₀.₂O₁.₇₁N₀.₁₉ and GaN(0001), with two interfaces", "formula": "Ga120Hf29Zr7H18N128O69", "method": "Quenched from the melt with the learned potential PET-MAD, and partly relaxed in r²SCAN with the channel's inner planes held. The barriers use this stack's line-up, HSE06 edges for the channel, and dielectric-dependent PBE0 edges for the vibrating glass. The channel is two mirrored halves, whose backs are capped with hydrogen and face each other across a gap.", "check_against_measurements": {"summary": "Barriers for holes were compared with 18 photoemission values from three groups, mostly of simple oxides on GaN. A change of insulator within one group's values was 0.63 eV off, against 1.03 eV for predicting no change, but among the metal oxides alone it was hardly better than predicting no change. Barriers for electrons failed the same check (1.6 eV off, no better than no change), and oxynitrides, the interface's own dipole and the other properties are unchecked.", "properties": {"barrier for holes": {"bar": "missed, with an error in a change of 0.63 eV, where 0.5 was allowed and predicting no change gives 1.03", "least_change_taken_as_resolved": "0.65 eV"}}, "failed": {"barrier for electrons": "an error in a change of 1.63 eV, against a bar of 0.50 and 1.60 for predicting no change"}}, "known_limit": "Against 12 measured cases on GaN and SiC, ten of this method's conduction edges were within about 0.8 eV, as often high as low. MgO's was about 3 eV too low, and that of an oxide of Al and Ti 1.5 eV too high. So a change in the barrier for electrons between insulators was no better than predicting none.", "caveats": ["By our own rule, a cell is partly crystallised if its cations' strongest Bragg peak is over half a perfect crystal's. Glassy ones have 0.15 to 0.4 of it, and some lie between.", "The hybrid's gaps of these glasses can miss those of real films by about 2 eV either way. Silica's is 9.9 eV against a measured 8.9 (Afanas'ev and Stesmans, 2000), and MgO's barriers on GaN are 2.3 eV for holes and 0.1 for electrons, against a measured 1.2 and 2.8 (Supardan and colleagues, 2019)."], "against_photoemission": "This very pair wasn't compared. In the check's HfO₂ on GaN, the barrier for holes is 0.31 eV above the median of 2 series of measurements (whose values span 1.3 eV). Nitrogen moves the valence edge, and this design may miss by another amount.", "quench_ps": 13.8, "partly_crystallised": false, "strongest_bragg_peak_of_the_cations": 0.34, "barriers_ev": {"electrons": 1.516, "holes": 0.615}, "r2scan_gap_at_one_k_point_ev": 2.063, "largest_force_left_ev_angstrom": 0.07, "structure_from_learned_potential": {"lattice_angstrom": [[9.567, 5.524, 0.0], [-9.567, 5.524, 0.0], [0.0, 0.0, 44.352]], "sites_fractional": [["Ga", 0.9965, 0.5034, 0.631], ["Ga", 0.168, 0.8451, 0.6315], ["Ga", 0.9985, 0.0053, 0.6327], ["Ga", 0.1601, 0.3336, 0.6357], ["Ga", 0.3298, 0.6704, 0.6328], ["Ga", 0.3284, 0.1738, 0.632], ["Ga", 0.497, 0.5046, 0.6315], ["Ga", 0.6626, 0.8384, 0.6332], ["Ga", 0.4964, 0.0061, 0.6314], ["Ga", 0.6671, 0.3385, 0.6312], ["Ga", 0.8303, 0.6712, 0.6331], ["Ga", 0.83, 0.1698, 0.632], ["N", 0.1652, 0.6731, 0.6186], ["N", 0.3329, 0.0094, 0.6173], ["N", 0.1624, 0.1713, 0.6179], ["N", 0.3274, 0.5016, 0.6193], ["N", 0.4953, 0.837, 0.6183], ["N", 0.4978, 0.3379, 0.6181], ["N", 0.6641, 0.6719, 0.6181], ["N", 0.83, 0.0032, 0.6181], ["N", 0.6645, 0.1706, 0.6175], ["N", 0.8332, 0.5075, 0.6175], ["N", 0.9975, 0.8364, 0.6184], ["N", 0.9972, 0.3365, 0.6182], ["Ga", 0.1668, 0.6676, 0.5741], ["Ga", 0.3334, 0.0014, 0.5736], ["Ga", 0.1659, 0.1674, 0.5742], ["Ga", 0.3317, 0.4995, 0.5746], ["Ga", 0.4997, 0.8336, 0.5742], ["Ga", 0.4995, 0.3337, 0.574], ["Ga", 0.6667, 0.6675, 0.5741], ["Ga", 0.833, 0.0002, 0.5742], ["Ga", 0.6668, 0.1671, 0.5737], ["Ga", 0.8335, 0.5013, 0.5737], ["Ga", 0.9994, 0.8335, 0.5742], ["Ga", 0.0002, 0.3333, 0.5743], ["N", 0.0, 0.5, 0.5596], ["N", 0.1667, 0.8333, 0.5596], ["N", 0.0, 0.0, 0.5596], ["N", 0.1667, 0.3333, 0.5596], ["N", 0.3333, 0.6667, 0.5596], ["N", 0.3333, 0.1667, 0.5596], ["N", 0.5, 0.5, 0.5596], ["N", 0.6667, 0.8333, 0.5596], ["N", 0.5, 0.0, 0.5596], ["N", 0.6667, 0.3333, 0.5596], ["N", 0.8333, 0.6667, 0.5596], ["N", 0.8333, 0.1667, 0.5596], ["Ga", 0.0, 0.5, 0.5155], ["Ga", 0.1667, 0.8333, 0.5155], ["Ga", 0.0, 0.0, 0.5155], ["Ga", 0.1667, 0.3333, 0.5155], ["Ga", 0.3333, 0.6667, 0.5155], ["Ga", 0.3333, 0.1667, 0.5155], ["Ga", 0.5, 0.5, 0.5155], ["Ga", 0.6667, 0.8333, 0.5155], ["Ga", 0.5, 0.0, 0.5155], ["Ga", 0.6667, 0.3333, 0.5155], ["Ga", 0.8333, 0.6667, 0.5155], ["Ga", 0.8333, 0.1667, 0.5155], ["N", 0.1667, 0.6667, 0.5011], ["N", 0.3333, 1.0, 0.5011], ["N", 0.1667, 0.1667, 0.5011], ["N", 0.3333, 0.5, 0.5011], ["N", 0.5, 0.8333, 0.5011], ["N", 0.5, 0.3333, 0.5011], ["N", 0.6667, 0.6667, 0.5011], ["N", 0.8333, 1.0, 0.5011], ["N", 0.6667, 0.1667, 0.5011], ["N", 0.8333, 0.5, 0.5011], ["N", 0.0, 0.8333, 0.5011], ["N", 1.0, 0.3333, 0.5011], ["Ga", 0.1667, 0.6667, 0.4569], ["Ga", 0.3333, 1.0, 0.4569], ["Ga", 0.1667, 0.1667, 0.4569], ["Ga", 0.3333, 0.5, 0.4569], ["Ga", 0.5, 0.8333, 0.4569], ["Ga", 0.5, 0.3333, 0.4569], ["Ga", 0.6667, 0.6667, 0.4569], ["Ga", 0.8333, 1.0, 0.4569], ["Ga", 0.6667, 0.1667, 0.4569], ["Ga", 0.8333, 0.5, 0.4569], ["Ga", 0.0, 0.8333, 0.4569], ["Ga", 1.0, 0.3333, 0.4569], ["N", 0.0, 0.5, 0.4425], ["N", 0.1667, 0.8333, 0.4425], ["N", 0.0, 0.0, 0.4425], ["N", 0.1667, 0.3333, 0.4425], ["N", 0.3333, 0.6667, 0.4425], ["N", 0.3333, 0.1667, 0.4425], ["N", 0.5, 0.5, 0.4425], ["N", 0.6667, 0.8333, 0.4425], ["N", 0.5, 0.0, 0.4425], ["N", 0.6667, 0.3333, 0.4425], ["N", 0.8333, 0.6667, 0.4425], ["N", 0.8333, 0.1667, 0.4425], ["Ga", 0.0, 0.5, 0.3984], ["Ga", 0.1667, 0.8333, 0.3984], ["Ga", 0.0, 0.0, 0.3984], ["Ga", 0.1667, 0.3333, 0.3984], ["Ga", 0.3333, 0.6667, 0.3984], ["Ga", 0.3333, 0.1667, 0.3984], ["Ga", 0.5, 0.5, 0.3984], ["Ga", 0.6667, 0.8333, 0.3984], ["Ga", 0.5, 0.0, 0.3984], ["Ga", 0.6667, 0.3333, 0.3984], ["Ga", 0.8333, 0.6667, 0.3984], ["Ga", 0.8333, 0.1667, 0.3984], ["N", 0.1667, 0.6667, 0.3839], ["N", 0.3333, 1.0, 0.3839], ["N", 0.1667, 0.1667, 0.3839], ["N", 0.3333, 0.5, 0.3839], ["N", 0.5, 0.8333, 0.3839], ["N", 0.5, 0.3333, 0.3839], ["N", 0.6667, 0.6667, 0.3839], ["N", 0.8333, 1.0, 0.3839], ["N", 0.6667, 0.1667, 0.3839], ["N", 0.8333, 0.5, 0.3839], ["N", 0.0, 0.8333, 0.3839], ["N", 1.0, 0.3333, 0.3839], ["H", 0.3333, 1.0, 0.3609], ["H", 0.1667, 0.1667, 0.3609], ["H", 0.3333, 0.5, 0.3609], ["H", 0.5, 0.8333, 0.3609], ["H", 0.6667, 0.6667, 0.3609], ["H", 0.6667, 0.1667, 0.3609], ["H", 0.8333, 0.5, 0.3609], ["H", 0.0, 0.8333, 0.3609], ["H", 1.0, 0.3333, 0.3609], ["Ga", 0.0037, 0.4994, 0.9992], ["Ga", 0.1716, 0.833, 0.9998], ["Ga", 0.004, 0.9954, 1.0], ["Ga", 0.1719, 0.3284, 0.0008], ["Ga", 0.3366, 0.6587, 0.0002], ["Ga", 0.3397, 0.1639, 0.0011], ["Ga", 0.5058, 0.4986, 0.9995], ["Ga", 0.6726, 0.8329, 0.0021], ["Ga", 0.5075, 0.9995, 0.0004], ["Ga", 0.6709, 0.3318, 0.0031], ["Ga", 0.837, 0.6657, 0.9989], ["Ga", 0.8398, 0.1714, 0.0013], ["N", 0.1723, 0.6655, 0.0142], ["N", 0.3393, 0.9975, 0.0149], ["N", 0.1707, 0.1611, 0.0147], ["N", 0.339, 0.4953, 0.0146], ["N", 0.5019, 0.829, 0.014], ["N", 0.5031, 0.3334, 0.0151], ["N", 0.6699, 0.6644, 0.0144], ["N", 0.8396, 0.0024, 0.0143], ["N", 0.6706, 0.1646, 0.0159], ["N", 0.838, 0.5015, 0.0148], ["N", 0.0033, 0.83, 0.0145], ["N", 0.008, 0.3349, 0.0146], ["Ga", 0.1673, 0.6665, 0.0582], ["Ga", 0.3339, 0.9994, 0.0587], ["Ga", 0.167, 0.1656, 0.0586], ["Ga", 0.3343, 0.4995, 0.0586], ["Ga", 0.4997, 0.8327, 0.0585], ["Ga", 0.4999, 0.3336, 0.0589], ["Ga", 0.6672, 0.6656, 0.0585], ["Ga", 0.8348, 0.0008, 0.0586], ["Ga", 0.6669, 0.166, 0.0593], ["Ga", 0.8347, 0.5012, 0.0586], ["Ga", 0.0005, 0.8327, 0.0584], ["Ga", 0.0013, 0.3342, 0.0586], ["N", 0.0, 0.5, 0.073], ["N", 0.1667, 0.8333, 0.073], ["N", 0.0, 0.0, 0.073], ["N", 0.1667, 0.3333, 0.073], ["N", 0.3333, 0.6667, 0.073], ["N", 0.3333, 0.1667, 0.073], ["N", 0.5, 0.5, 0.073], ["N", 0.6667, 0.8333, 0.073], ["N", 0.5, 0.0, 0.073], ["N", 0.6667, 0.3333, 0.073], ["N", 0.8333, 0.6667, 0.073], ["N", 0.8333, 0.1667, 0.073], ["Ga", 0.0, 0.5, 0.1171], ["Ga", 0.1667, 0.8333, 0.1171], ["Ga", 0.0, 0.0, 0.1171], ["Ga", 0.1667, 0.3333, 0.1171], ["Ga", 0.3333, 0.6667, 0.1171], ["Ga", 0.3333, 0.1667, 0.1171], ["Ga", 0.5, 0.5, 0.1171], ["Ga", 0.6667, 0.8333, 0.1171], ["Ga", 0.5, 0.0, 0.1171], ["Ga", 0.6667, 0.3333, 0.1171], ["Ga", 0.8333, 0.6667, 0.1171], ["Ga", 0.8333, 0.1667, 0.1171], ["N", 0.1667, 0.6667, 0.1315], ["N", 0.3333, 1.0, 0.1315], ["N", 0.1667, 0.1667, 0.1315], ["N", 0.3333, 0.5, 0.1315], ["N", 0.5, 0.8333, 0.1315], ["N", 0.5, 0.3333, 0.1315], ["N", 0.6667, 0.6667, 0.1315], ["N", 0.8333, 1.0, 0.1315], ["N", 0.6667, 0.1667, 0.1315], ["N", 0.8333, 0.5, 0.1315], ["N", 0.0, 0.8333, 0.1315], ["N", 1.0, 0.3333, 0.1315], ["Ga", 0.1667, 0.6667, 0.1757], ["Ga", 0.3333, 1.0, 0.1757], ["Ga", 0.1667, 0.1667, 0.1757], ["Ga", 0.3333, 0.5, 0.1757], ["Ga", 0.5, 0.8333, 0.1757], ["Ga", 0.5, 0.3333, 0.1757], ["Ga", 0.6667, 0.6667, 0.1757], ["Ga", 0.8333, 1.0, 0.1757], ["Ga", 0.6667, 0.1667, 0.1757], ["Ga", 0.8333, 0.5, 0.1757], ["Ga", 0.0, 0.8333, 0.1757], ["Ga", 1.0, 0.3333, 0.1757], ["N", 0.0, 0.5, 0.1901], ["N", 0.1667, 0.8333, 0.1901], ["N", 0.0, 0.0, 0.1901], ["N", 0.1667, 0.3333, 0.1901], ["N", 0.3333, 0.6667, 0.1901], ["N", 0.3333, 0.1667, 0.1901], ["N", 0.5, 0.5, 0.1901], ["N", 0.6667, 0.8333, 0.1901], ["N", 0.5, 0.0, 0.1901], ["N", 0.6667, 0.3333, 0.1901], ["N", 0.8333, 0.6667, 0.1901], ["N", 0.8333, 0.1667, 0.1901], ["Ga", 0.0, 0.5, 0.2342], ["Ga", 0.1667, 0.8333, 0.2342], ["Ga", 0.0, 0.0, 0.2342], ["Ga", 0.1667, 0.3333, 0.2342], ["Ga", 0.3333, 0.6667, 0.2342], ["Ga", 0.3333, 0.1667, 0.2342], ["Ga", 0.5, 0.5, 0.2342], ["Ga", 0.6667, 0.8333, 0.2342], ["Ga", 0.5, 0.0, 0.2342], ["Ga", 0.6667, 0.3333, 0.2342], ["Ga", 0.8333, 0.6667, 0.2342], ["Ga", 0.8333, 0.1667, 0.2342], ["N", 0.1667, 0.6667, 0.2487], ["N", 0.3333, 1.0, 0.2487], ["N", 0.1667, 0.1667, 0.2487], ["N", 0.3333, 0.5, 0.2487], ["N", 0.5, 0.8333, 0.2487], ["N", 0.5, 0.3333, 0.2487], ["N", 0.6667, 0.6667, 0.2487], ["N", 0.8333, 1.0, 0.2487], ["N", 0.6667, 0.1667, 0.2487], ["N", 0.8333, 0.5, 0.2487], ["N", 0.0, 0.8333, 0.2487], ["N", 1.0, 0.3333, 0.2487], ["H", 0.3333, 1.0, 0.2717], ["H", 0.1667, 0.1667, 0.2717], ["H", 0.3333, 0.5, 0.2717], ["H", 0.5, 0.8333, 0.2717], ["H", 0.6667, 0.6667, 0.2717], ["H", 0.6667, 0.1667, 0.2717], ["H", 0.8333, 0.5, 0.2717], ["H", 0.0, 0.8333, 0.2717], ["H", 1.0, 0.3333, 0.2717], ["O", 0.9715, 0.5397, 0.8333], ["O", 0.4813, 0.5925, 0.9048], ["Hf", 0.904, 0.3404, 0.8115], ["Hf", 0.155, 0.6907, 0.6955], ["O", 0.7716, 0.3861, 0.7892], ["Hf", 0.0862, 0.5757, 0.8699], ["O", 0.3782, 0.1629, 0.9599], ["O", 0.3482, 0.6732, 0.7702], ["O", 0.0586, 0.0128, 0.7873], ["O", 0.49, 0.2262, 0.7813], ["N", 0.9281, 0.6965, 0.7802], ["Hf", 0.7502, 0.704, 0.7655], ["O", 0.1712, 0.0144, 0.9092], ["O", 0.8146, 0.1752, 0.6743], ["O", 0.3224, 0.6726, 0.6764], ["O", 0.5378, 0.9034, 0.8493], ["N", 0.6493, 0.8429, 0.6761], ["O", 0.5006, 0.5156, 0.6743], ["O", 0.2335, 0.5781, 0.9003], ["Hf", 0.6289, 0.2749, 0.7481], ["O", 0.702, 0.4227, 0.8461], ["O", 0.6709, 0.3324, 0.9618], ["O", 0.9257, 0.3885, 0.8911], ["O", 0.3363, 0.2983, 0.9116], ["O", 0.6243, 0.8473, 0.9045], ["Hf", 0.6504, 0.0152, 0.6995], ["O", 0.8304, 0.7723, 0.9041], ["Hf", 0.2218, 0.478, 0.7599], ["Hf", 0.5489, 0.3515, 0.815], ["Hf", 0.4357, 0.7422, 0.8789], ["O", 0.2628, 0.748, 0.8525], ["O", 0.7102, 0.1589, 0.907], ["O", 0.0711, 0.3797, 0.8445], ["Hf", 0.2383, 0.2667, 0.7073], ["Zr", 0.1061, 0.8747, 0.7553], ["O", 0.513, 0.8322, 0.7248], ["O", 0.7565, 0.8772, 0.7867], ["O", 0.8078, 0.0155, 0.7239], ["Hf", 0.3597, 0.9309, 0.8286], ["Hf", 0.5191, 0.3292, 0.9337], ["O", 0.5356, 0.9794, 0.7959], ["O", 0.3649, 0.8417, 0.9102], ["O", 0.6919, 0.3967, 0.9079], ["Hf", 0.8281, 0.8535, 0.6969], ["O", 0.4934, 0.2831, 0.7176], ["Hf", 0.9496, 0.2044, 0.8736], ["Hf", 0.9749, 0.3354, 0.6994], ["O", 0.9133, 0.7827, 0.8432], ["N", 0.8286, 0.3237, 0.7308], ["Hf", 0.0344, 0.9797, 0.8322], ["Zr", 0.6479, 0.486, 0.6973], ["Hf", 0.1126, 0.1501, 0.928], ["Zr", 0.7109, 0.0121, 0.9323], ["Zr", 0.1759, 0.6624, 0.9377], ["O", 0.0091, 0.5097, 0.6735], ["Hf", 0.4786, 0.664, 0.7005], ["Hf", 0.9313, 0.0611, 0.7605], ["Hf", 0.3631, 0.9903, 0.9339], ["O", 0.1355, 0.1778, 0.8582], ["Hf", 0.301, 0.4617, 0.9257], ["N", 0.0004, 0.5033, 0.9569], ["Hf", 0.2622, 0.3953, 0.8367], ["O", 0.0169, 0.9894, 0.9581], ["O", 0.5199, 0.4986, 0.9556], ["O", 0.2071, 0.0662, 0.7287], ["O", 0.6871, 0.3733, 0.6715], ["O", 0.3161, 0.6122, 0.9584], ["O", 0.6834, 0.8427, 0.9603], ["O", 0.65, 0.5584, 0.8007], ["O", 0.3129, 0.1762, 0.6741], ["O", 0.4911, 0.1526, 0.8446], ["O", 0.6514, 0.6766, 0.7242], ["Hf", 0.6623, 0.7012, 0.9286], ["O", 0.273, 0.864, 0.7282], ["O", 0.0796, 0.2478, 0.7382], ["O", 0.1131, 0.5235, 0.7257], ["O", 0.5368, 0.0727, 0.7318], ["O", 0.983, 0.9852, 0.6735], ["O", 0.4988, 0.0262, 0.6735], ["O", 0.4015, 0.329, 0.8445], ["O", 0.875, 0.0197, 0.8465], ["O", 0.26, 0.8823, 0.787], ["O", 0.1195, 0.3161, 0.9047], ["O", 0.2601, 0.3827, 0.7936], ["O", 0.0168, 0.6969, 0.7253], ["O", 0.8657, 0.1562, 0.7902], ["Hf", 0.9302, 0.5176, 0.7515], ["Hf", 0.8337, 0.3539, 0.9338], ["N", 0.216, 0.9836, 0.8444], ["O", 0.727, 0.5001, 0.7409], ["O", 0.4622, 0.1547, 0.9023], ["O", 0.8326, 0.1906, 0.9597], ["N", 0.1839, 0.8387, 0.9569], ["Hf", 0.6634, 0.253, 0.8722], ["Hf", 0.709, 0.9996, 0.8208], ["Hf", 0.3125, 0.149, 0.8709], ["O", 0.0512, 0.6833, 0.9031], ["O", 0.9169, 0.8728, 0.7399], ["O", 0.832, 0.6898, 0.9575], ["O", 0.8073, 0.6747, 0.6757], ["N", 0.7796, 0.1944, 0.8448], ["N", 0.1345, 0.3121, 0.6777], ["Hf", 0.8452, 0.6116, 0.8215], ["O", 0.1947, 0.3075, 0.96], ["O", 0.9111, 0.0766, 0.9117], ["O", 0.3464, 0.4686, 0.7252], ["Zr", 0.9951, 0.8151, 0.9279], ["Zr", 0.3615, 0.0586, 0.7022], ["Zr", 0.4187, 0.8721, 0.7602], ["O", 0.198, 0.8653, 0.6731], ["O", 0.0478, 0.466, 0.7807], ["O", 0.3819, 0.584, 0.8491], ["O", 0.5255, 0.001, 0.9581]]}, "structure_after_r2scan": {"lattice_angstrom": [[9.567, 5.524, 0.0], [-9.567, 5.524, 0.0], [0.0, 0.0, 44.352]], "sites_fractional": [["Ga", 0.9961, 0.5007, 0.6312], ["Ga", 0.1671, 0.8414, 0.6315], ["Ga", 0.9974, 0.0027, 0.6324], ["Ga", 0.1597, 0.3309, 0.6358], ["Ga", 0.3294, 0.6682, 0.633], ["Ga", 0.3276, 0.1708, 0.632], ["Ga", 0.4967, 0.5027, 0.6316], ["Ga", 0.6621, 0.8364, 0.6335], ["Ga", 0.496, 0.0039, 0.6315], ["Ga", 0.6659, 0.3364, 0.6309], ["Ga", 0.8296, 0.669, 0.6332], ["Ga", 0.8293, 0.1675, 0.6319], ["N", 0.1648, 0.6703, 0.6185], ["N", 0.3321, 0.0066, 0.6174], ["N", 0.1619, 0.1687, 0.6178], ["N", 0.3274, 0.5001, 0.6192], ["N", 0.4946, 0.8351, 0.6184], ["N", 0.4965, 0.3358, 0.618], ["N", 0.6638, 0.6699, 0.618], ["N", 0.8294, 0.0015, 0.618], ["N", 0.6639, 0.1688, 0.6175], ["N", 0.8331, 0.5056, 0.6175], ["N", 0.9971, 0.8341, 0.6183], ["N", 0.9966, 0.3343, 0.6182], ["Ga", 0.1668, 0.6673, 0.5743], ["Ga", 0.3334, 0.0012, 0.5738], ["Ga", 0.1658, 0.1672, 0.5743], ["Ga", 0.3317, 0.4994, 0.5748], ["Ga", 0.4995, 0.8333, 0.5743], ["Ga", 0.4992, 0.3335, 0.574], ["Ga", 0.6667, 0.6674, 0.5743], ["Ga", 0.8328, 0.0, 0.5743], ["Ga", 0.6667, 0.1669, 0.5738], ["Ga", 0.8337, 0.5015, 0.5739], ["Ga", 0.9993, 0.8332, 0.5743], ["Ga", 0.0001, 0.3331, 0.5744], ["N", 0.0, 0.5, 0.5596], ["N", 0.1667, 0.8333, 0.5596], ["N", 0.0, 0.0, 0.5596], ["N", 0.1667, 0.3333, 0.5596], ["N", 0.3333, 0.6667, 0.5596], ["N", 0.3333, 0.1667, 0.5596], ["N", 0.5, 0.5, 0.5596], ["N", 0.6667, 0.8333, 0.5596], ["N", 0.5, 0.0, 0.5596], ["N", 0.6667, 0.3333, 0.5596], ["N", 0.8333, 0.6667, 0.5596], ["N", 0.8333, 0.1667, 0.5596], ["Ga", 0.0, 0.5, 0.5155], ["Ga", 0.1667, 0.8333, 0.5155], ["Ga", 0.0, 0.0, 0.5155], ["Ga", 0.1667, 0.3333, 0.5155], ["Ga", 0.3333, 0.6667, 0.5155], ["Ga", 0.3333, 0.1667, 0.5155], ["Ga", 0.5, 0.5, 0.5155], ["Ga", 0.6667, 0.8333, 0.5155], ["Ga", 0.5, 0.0, 0.5155], ["Ga", 0.6667, 0.3333, 0.5155], ["Ga", 0.8333, 0.6667, 0.5155], ["Ga", 0.8333, 0.1667, 0.5155], ["N", 0.1667, 0.6667, 0.5011], ["N", 0.3333, 1.0, 0.5011], ["N", 0.1667, 0.1667, 0.5011], ["N", 0.3333, 0.5, 0.5011], ["N", 0.5, 0.8333, 0.5011], ["N", 0.5, 0.3333, 0.5011], ["N", 0.6667, 0.6667, 0.5011], ["N", 0.8333, 1.0, 0.5011], ["N", 0.6667, 0.1667, 0.5011], ["N", 0.8333, 0.5, 0.5011], ["N", 0.0, 0.8333, 0.5011], ["N", 1.0, 0.3333, 0.5011], ["Ga", 0.1667, 0.6667, 0.4569], ["Ga", 0.3333, 1.0, 0.4569], ["Ga", 0.1667, 0.1667, 0.4569], ["Ga", 0.3333, 0.5, 0.4569], ["Ga", 0.5, 0.8333, 0.4569], ["Ga", 0.5, 0.3333, 0.4569], ["Ga", 0.6667, 0.6667, 0.4569], ["Ga", 0.8333, 1.0, 0.4569], ["Ga", 0.6667, 0.1667, 0.4569], ["Ga", 0.8333, 0.5, 0.4569], ["Ga", 0.0, 0.8333, 0.4569], ["Ga", 1.0, 0.3333, 0.4569], ["N", 0.0, 0.5, 0.4425], ["N", 0.1667, 0.8333, 0.4425], ["N", 0.0, 0.0, 0.4425], ["N", 0.1667, 0.3333, 0.4425], ["N", 0.3333, 0.6667, 0.4425], ["N", 0.3333, 0.1667, 0.4425], ["N", 0.5, 0.5, 0.4425], ["N", 0.6667, 0.8333, 0.4425], ["N", 0.5, 0.0, 0.4425], ["N", 0.6667, 0.3333, 0.4425], ["N", 0.8333, 0.6667, 0.4425], ["N", 0.8333, 0.1667, 0.4425], ["Ga", 0.0, 0.5, 0.3984], ["Ga", 0.1667, 0.8333, 0.3984], ["Ga", 0.0, 0.0, 0.3984], ["Ga", 0.1667, 0.3333, 0.3984], ["Ga", 0.3333, 0.6667, 0.3984], ["Ga", 0.3333, 0.1667, 0.3984], ["Ga", 0.5, 0.5, 0.3984], ["Ga", 0.6667, 0.8333, 0.3984], ["Ga", 0.5, 0.0, 0.3984], ["Ga", 0.6667, 0.3333, 0.3984], ["Ga", 0.8333, 0.6667, 0.3984], ["Ga", 0.8333, 0.1667, 0.3984], ["N", 0.1667, 0.6667, 0.3839], ["N", 0.3333, 1.0, 0.3839], ["N", 0.1667, 0.1667, 0.3839], ["N", 0.3333, 0.5, 0.3839], ["N", 0.5, 0.8333, 0.3839], ["N", 0.5, 0.3333, 0.3839], ["N", 0.6667, 0.6667, 0.3839], ["N", 0.8333, 1.0, 0.3839], ["N", 0.6667, 0.1667, 0.3839], ["N", 0.8333, 0.5, 0.3839], ["N", 0.0, 0.8333, 0.3839], ["N", 1.0, 0.3333, 0.3839], ["H", 0.3333, 1.0, 0.3609], ["H", 0.1667, 0.1667, 0.3609], ["H", 0.3333, 0.5, 0.3609], ["H", 0.5, 0.8333, 0.3609], ["H", 0.6667, 0.6667, 0.3609], ["H", 0.6667, 0.1667, 0.3609], ["H", 0.8333, 0.5, 0.3609], ["H", 0.0, 0.8333, 0.3609], ["H", 1.0, 0.3333, 0.3609], ["Ga", 0.0013, 0.4979, 0.9989], ["Ga", 0.1697, 0.8321, 0.9994], ["Ga", 0.0028, 0.9948, 0.9998], ["Ga", 0.1707, 0.3277, 0.0008], ["Ga", 0.3348, 0.6579, 0.0], ["Ga", 0.3384, 0.1631, 0.0009], ["Ga", 0.5046, 0.4981, 0.9993], ["Ga", 0.671, 0.8322, 0.0019], ["Ga", 0.5059, 0.9986, 0.0002], ["Ga", 0.6693, 0.331, 0.0028], ["Ga", 0.8352, 0.6651, 0.9987], ["Ga", 0.8384, 0.1707, 0.0011], ["N", 0.1706, 0.6645, 0.014], ["N", 0.3381, 0.9968, 0.0147], ["N", 0.1697, 0.1604, 0.0147], ["N", 0.338, 0.4948, 0.0145], ["N", 0.5005, 0.8283, 0.014], ["N", 0.5019, 0.3329, 0.0149], ["N", 0.6685, 0.6639, 0.0144], ["N", 0.8385, 0.0017, 0.0141], ["N", 0.6693, 0.1639, 0.0157], ["N", 0.8362, 0.5006, 0.0147], ["N", 0.0018, 0.8293, 0.0144], ["N", 0.0067, 0.334, 0.0146], ["Ga", 0.167, 0.6665, 0.058], ["Ga", 0.3337, 0.9992, 0.0585], ["Ga", 0.1669, 0.1656, 0.0585], ["Ga", 0.3342, 0.4994, 0.0585], ["Ga", 0.4994, 0.8326, 0.0584], ["Ga", 0.4999, 0.3337, 0.0588], ["Ga", 0.667, 0.6656, 0.0584], ["Ga", 0.8347, 0.0008, 0.0585], ["Ga", 0.6667, 0.1659, 0.0592], ["Ga", 0.8345, 0.5012, 0.0584], ["Ga", 0.0002, 0.8326, 0.0582], ["Ga", 0.0011, 0.3341, 0.0585], ["N", 0.0, 0.5, 0.073], ["N", 0.1667, 0.8333, 0.073], ["N", 0.0, 0.0, 0.073], ["N", 0.1667, 0.3333, 0.073], ["N", 0.3333, 0.6667, 0.073], ["N", 0.3333, 0.1667, 0.073], ["N", 0.5, 0.5, 0.073], ["N", 0.6667, 0.8333, 0.073], ["N", 0.5, 0.0, 0.073], ["N", 0.6667, 0.3333, 0.073], ["N", 0.8333, 0.6667, 0.073], ["N", 0.8333, 0.1667, 0.073], ["Ga", 0.0, 0.5, 0.1171], ["Ga", 0.1667, 0.8333, 0.1171], ["Ga", 0.0, 0.0, 0.1171], ["Ga", 0.1667, 0.3333, 0.1171], ["Ga", 0.3333, 0.6667, 0.1171], ["Ga", 0.3333, 0.1667, 0.1171], ["Ga", 0.5, 0.5, 0.1171], ["Ga", 0.6667, 0.8333, 0.1171], ["Ga", 0.5, 0.0, 0.1171], ["Ga", 0.6667, 0.3333, 0.1171], ["Ga", 0.8333, 0.6667, 0.1171], ["Ga", 0.8333, 0.1667, 0.1171], ["N", 0.1667, 0.6667, 0.1315], ["N", 0.3333, 1.0, 0.1315], ["N", 0.1667, 0.1667, 0.1315], ["N", 0.3333, 0.5, 0.1315], ["N", 0.5, 0.8333, 0.1315], ["N", 0.5, 0.3333, 0.1315], ["N", 0.6667, 0.6667, 0.1315], ["N", 0.8333, 1.0, 0.1315], ["N", 0.6667, 0.1667, 0.1315], ["N", 0.8333, 0.5, 0.1315], ["N", 0.0, 0.8333, 0.1315], ["N", 1.0, 0.3333, 0.1315], ["Ga", 0.1667, 0.6667, 0.1757], ["Ga", 0.3333, 1.0, 0.1757], ["Ga", 0.1667, 0.1667, 0.1757], ["Ga", 0.3333, 0.5, 0.1757], ["Ga", 0.5, 0.8333, 0.1757], ["Ga", 0.5, 0.3333, 0.1757], ["Ga", 0.6667, 0.6667, 0.1757], ["Ga", 0.8333, 1.0, 0.1757], ["Ga", 0.6667, 0.1667, 0.1757], ["Ga", 0.8333, 0.5, 0.1757], ["Ga", 0.0, 0.8333, 0.1757], ["Ga", 1.0, 0.3333, 0.1757], ["N", 0.0, 0.5, 0.1901], ["N", 0.1667, 0.8333, 0.1901], ["N", 0.0, 0.0, 0.1901], ["N", 0.1667, 0.3333, 0.1901], ["N", 0.3333, 0.6667, 0.1901], ["N", 0.3333, 0.1667, 0.1901], ["N", 0.5, 0.5, 0.1901], ["N", 0.6667, 0.8333, 0.1901], ["N", 0.5, 0.0, 0.1901], ["N", 0.6667, 0.3333, 0.1901], ["N", 0.8333, 0.6667, 0.1901], ["N", 0.8333, 0.1667, 0.1901], ["Ga", 0.0, 0.5, 0.2342], ["Ga", 0.1667, 0.8333, 0.2342], ["Ga", 0.0, 0.0, 0.2342], ["Ga", 0.1667, 0.3333, 0.2342], ["Ga", 0.3333, 0.6667, 0.2342], ["Ga", 0.3333, 0.1667, 0.2342], ["Ga", 0.5, 0.5, 0.2342], ["Ga", 0.6667, 0.8333, 0.2342], ["Ga", 0.5, 0.0, 0.2342], ["Ga", 0.6667, 0.3333, 0.2342], ["Ga", 0.8333, 0.6667, 0.2342], ["Ga", 0.8333, 0.1667, 0.2342], ["N", 0.1667, 0.6667, 0.2487], ["N", 0.3333, 1.0, 0.2487], ["N", 0.1667, 0.1667, 0.2487], ["N", 0.3333, 0.5, 0.2487], ["N", 0.5, 0.8333, 0.2487], ["N", 0.5, 0.3333, 0.2487], ["N", 0.6667, 0.6667, 0.2487], ["N", 0.8333, 1.0, 0.2487], ["N", 0.6667, 0.1667, 0.2487], ["N", 0.8333, 0.5, 0.2487], ["N", 0.0, 0.8333, 0.2487], ["N", 1.0, 0.3333, 0.2487], ["H", 0.3333, 1.0, 0.2717], ["H", 0.1667, 0.1667, 0.2717], ["H", 0.3333, 0.5, 0.2717], ["H", 0.5, 0.8333, 0.2717], ["H", 0.6667, 0.6667, 0.2717], ["H", 0.6667, 0.1667, 0.2717], ["H", 0.8333, 0.5, 0.2717], ["H", 0.0, 0.8333, 0.2717], ["H", 1.0, 0.3333, 0.2717], ["O", 0.9696, 0.5376, 0.8329], ["O", 0.4775, 0.5899, 0.9047], ["Hf", 0.8995, 0.3357, 0.812], ["Hf", 0.1535, 0.6836, 0.6963], ["O", 0.7675, 0.3785, 0.7887], ["Hf", 0.0817, 0.571, 0.8699], ["O", 0.3735, 0.1607, 0.9598], ["O", 0.3444, 0.6661, 0.769], ["O", 0.0568, 0.0085, 0.7871], ["O", 0.4845, 0.2218, 0.7813], ["N", 0.9244, 0.69, 0.7802], ["Hf", 0.7475, 0.6981, 0.7656], ["O", 0.1658, 0.0112, 0.909], ["O", 0.814, 0.1701, 0.674], ["O", 0.3219, 0.6676, 0.6764], ["O", 0.5336, 0.8996, 0.8495], ["N", 0.6479, 0.8396, 0.6763], ["O", 0.4993, 0.5133, 0.6741], ["O", 0.229, 0.5759, 0.9005], ["Hf", 0.6244, 0.2701, 0.7483], ["O", 0.7, 0.4157, 0.8454], ["O", 0.6667, 0.3298, 0.9616], ["O", 0.9194, 0.3836, 0.891], ["O", 0.3318, 0.296, 0.9118], ["O", 0.6213, 0.8451, 0.9045], ["Hf", 0.6497, 0.0129, 0.7001], ["O", 0.8266, 0.7694, 0.9038], ["Hf", 0.2184, 0.4691, 0.7602], ["Hf", 0.5439, 0.3463, 0.8151], ["Hf", 0.4313, 0.7398, 0.8791], ["O", 0.2575, 0.7441, 0.8525], ["O", 0.7044, 0.1539, 0.9069], ["O", 0.0662, 0.3748, 0.8448], ["Hf", 0.2386, 0.2609, 0.7076], ["Zr", 0.1027, 0.8674, 0.7558], ["O", 0.5132, 0.8295, 0.7248], ["O", 0.7542, 0.8726, 0.7863], ["O", 0.8087, 0.0142, 0.7237], ["Hf", 0.3547, 0.9263, 0.8287], ["Hf", 0.5146, 0.3264, 0.9335], ["O", 0.5336, 0.9746, 0.7958], ["O", 0.3604, 0.8408, 0.9097], ["O", 0.6859, 0.393, 0.9074], ["Hf", 0.8268, 0.8489, 0.6973], ["O", 0.4888, 0.278, 0.7173], ["Hf", 0.9449, 0.1994, 0.8738], ["Hf", 0.9738, 0.3269, 0.7], ["O", 0.908, 0.7797, 0.8428], ["N", 0.8237, 0.3161, 0.7303], ["Hf", 0.0304, 0.9761, 0.832], ["Zr", 0.645, 0.4818, 0.6976], ["Hf", 0.1099, 0.1484, 0.928], ["Zr", 0.7071, 0.0094, 0.9324], ["Zr", 0.1707, 0.6595, 0.9377], ["O", 0.0096, 0.5039, 0.6734], ["Hf", 0.476, 0.6592, 0.7013], ["Hf", 0.9268, 0.0548, 0.7611], ["Hf", 0.3595, 0.9881, 0.9338], ["O", 0.1318, 0.1727, 0.8578], ["Hf", 0.297, 0.4598, 0.9257], ["N", 0.9948, 0.5007, 0.9567], ["Hf", 0.2582, 0.3908, 0.8374], ["O", 0.0143, 0.9878, 0.9581], ["O", 0.5161, 0.4968, 0.9556], ["O", 0.2031, 0.0567, 0.7281], ["O", 0.6812, 0.3697, 0.6709], ["O", 0.3124, 0.612, 0.9584], ["O", 0.6796, 0.8402, 0.9603], ["O", 0.6468, 0.5531, 0.8004], ["O", 0.3103, 0.1684, 0.6738], ["O", 0.4861, 0.1472, 0.8444], ["O", 0.649, 0.6703, 0.7241], ["Hf", 0.659, 0.6993, 0.9284], ["O", 0.2709, 0.8561, 0.7281], ["O", 0.0781, 0.2424, 0.738], ["O", 0.1092, 0.5148, 0.7259], ["O", 0.5325, 0.0677, 0.7318], ["O", 0.9775, 0.9787, 0.673], ["O", 0.498, 0.0218, 0.6734], ["O", 0.3991, 0.3267, 0.8448], ["O", 0.8719, 0.0165, 0.8465], ["O", 0.2573, 0.8765, 0.787], ["O", 0.1176, 0.3141, 0.9042], ["O", 0.2608, 0.3793, 0.7944], ["O", 0.0141, 0.6895, 0.7256], ["O", 0.8626, 0.1518, 0.7905], ["Hf", 0.9269, 0.5086, 0.7517], ["Hf", 0.8284, 0.3505, 0.9337], ["N", 0.212, 0.9805, 0.8441], ["O", 0.7248, 0.4939, 0.7407], ["O", 0.4574, 0.1518, 0.9024], ["O", 0.8299, 0.1889, 0.9596], ["N", 0.1802, 0.8361, 0.9565], ["Hf", 0.658, 0.2478, 0.8721], ["Hf", 0.7057, 0.9955, 0.8212], ["Hf", 0.3074, 0.1452, 0.8708], ["O", 0.0464, 0.6797, 0.9029], ["O", 0.9144, 0.867, 0.7401], ["O", 0.828, 0.6877, 0.9573], ["O", 0.8046, 0.6709, 0.6754], ["N", 0.775, 0.189, 0.8449], ["N", 0.1361, 0.3077, 0.6776], ["Hf", 0.8418, 0.608, 0.8219], ["O", 0.1904, 0.3061, 0.96], ["O", 0.9077, 0.074, 0.9118], ["O", 0.3447, 0.4643, 0.7254], ["Zr", 0.9913, 0.8127, 0.9276], ["Zr", 0.3581, 0.0504, 0.7023], ["Zr", 0.4164, 0.8663, 0.7603], ["O", 0.1958, 0.8564, 0.673], ["O", 0.044, 0.4558, 0.7806], ["O", 0.3748, 0.581, 0.8492], ["O", 0.5216, 0.9989, 0.958]]}, "definitions": "The barrier for holes is the channel's valence edge less the insulator's, and that for electrons is the insulator's conduction edge less the channel's. By our own rule, the glass's valence edge passes over one filled level for every 20 anions, which in oxides usually puts it 0.2 to 0.7 eV under the highest, and with nitrogen can put it further. Its conduction edge passes over up to as many empty levels that are spread over fewer than ten atoms.", "run_times": ["r²SCAN and HSE06 on the channel's crystal (4 atoms): 11 s on 16 vCPUs (Intel Xeon).", "melt, quench and vibrations of the glass with PET-MAD, 6 runs (102 atoms): 1,364 to 1,924 s each on 4 vCPUs (AMD EPYC, Intel Xeon).", "r²SCAN relaxation of the glass in the DFT code, 6 runs (102 atoms): 224 to 670 s each on 16 vCPUs (Intel Xeon).", "levels of the glass in the DFT code, once with HSE06 and twice with dielectric-dependent PBE0, 6 runs (102 atoms): 634 to 1,462 s each on 16 vCPUs (Intel Xeon).", "melt and quench of the insulator on the channel with PET-MAD, 10 runs (281 atoms): 1,383 to 2,336 s each on 16 vCPUs (AMD EPYC, Intel Xeon).", "r²SCAN relaxation of the stack in the DFT code, 10 runs (371 atoms): 406 to 1,222 s each on 16 vCPUs (Intel Xeon)."]}